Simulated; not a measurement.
{"formula": "Rb2Er2HfTe6", "space_group": "C2/m", "property": "refractive index and optical absorption", "method": {"name": "r²SCAN+rVV10 by independent particles, moved to HSE06's gap, without excitons, local fields, phonons or spin–orbit coupling", "program": "our DFT code", "known_error": "We have no test with 4f electrons held in the core, and in our tests on 54 other crystals with direct gaps over 1.2 eV, it missed the refractive index measured below the gap by 3% on average."}, "notes": ["If p, d or f levels of Te form a band edge, spin–orbit coupling mixes them, which can brighten a weak or forbidden transition, though not one that parity forbids, and can shrink the spread between polarisations. The 4f electrons of Er are held in the core, so every transition from or to them is missing, and the real crystal can absorb light below these onsets.", "The onsets share the error of HSE06's gap. In our tests on six semiconductors with 4f electrons in the core, HSE06's gap was narrower than the measured one, mostly an edge of absorption, by 0.35 eV on average and by up to 0.6.", "The remaining notes are on the crystal's structure and ground state.", "Er is calculated as trivalent, with its 4f electrons held in the core, so their moment and levels are left out. Its PAW file is pslibrary's, regenerated with an added f projector that was set by agreement with VASP.", "Without spin–orbit coupling, a narrow gap in r²SCAN+rVV10 of a compound of Sb, Te, Hg or Tl can be too wide as well as too narrow.", "With spin–orbit coupling a gap in r²SCAN+rVV10 is usually too narrow, so it needn't be nearer the real one than the gap without.", "The ground state's values with spin–orbit coupling are our DFT code's without it, plus the changes that VASP finds in r²SCAN, since our DFT code can't add it with our PAW files that hold 4f electrons in the core."], "caution": "Some of these results are doubtful; see the notes after them.", "values": {"refractive_index_at_long_wavelengths": 2.62, "electronic_permittivity": 6.88, "refractive_index_at_589_nm": 3.27, "refractive_index_at_589_nm_by_polarisation": {"perpendicular to the ab plane": 2.68, "along a": 3.5, "along b": 3.56}, "birefringence_at_long_wavelengths": 0.309, "birefringence_at_589_nm": 0.877, "abbe_number": null, "onset_of_direct_absorption_at_1_per_μm_eV": 2.14, "onset_above_band_gap_eV": 0.71, "onset_of_direct_absorption_at_10_per_μm_eV": 2.31, "direct_absorption_at_589_nm_per_μm": 0.72, "efficiency_of_an_ideal_solar_cell_0.5_μm_thick_by_direct_absorption_percent": 12.7}, "structure": {"cell": {"a": 7.43, "b": 12.837, "c": 8.996, "beta": 106.72}, "sites": [["Rb", "4g", 0, 0.1711, 0], ["Er", "4h", 0, 0.332, 0.5], ["Hf", "2c", 0, 0, 0.5], ["Te", "4i", 0.2535, 0, 0.3047], ["Te", "8j", 0.2303, 0.1581, 0.6974]], "relaxed_in": "r²SCAN+rVV10", "starting_structure": "a calculated one from the Alexandria database"}, "ground_state": {"method": "r²SCAN+rVV10", "program": "our DFT code", "energy_above_hull_meV_per_atom": 19, "magnetic_order_without_4f_moments": "none"}, "notes_on_the_results": {"notes": ["Every transition is moved up by 0.44 eV, which makes the least direct gap 2.01 eV, as in HSE06. The band gap in HSE06 is 1.43 eV, and without phonons nothing is absorbed between the two.", "The transition across r²SCAN+rVV10's least direct gap, at Γ, is weak: its Kane energy 2|p|²/m is 0.52 eV, as a mean over polarisations. That is summed over the 2 transitions within about 0.03 eV of the lowest. The first transition at that point whose mean Kane energy is 1 eV or more lies 0.25 eV higher.", "Some polarisation reaches 1 per μm at 2.08 eV, and at 2.52 eV all of them do, a spread of 0.44 eV. The first polarisation lies along b and the last perpendicular to the ab plane, 90° apart.", "Up to 9 eV, the mean ε₂, smoothed by 0.1 eV, has peaks of 11 at 2.8 eV, 5.2 at 3.9 eV, 8.9 at 5.4 eV and 7.6 at 6.9 eV.", "Light of 589 nm lies above the direct gap, so the index there is the real part of a complex one, which we haven't tested and which can change fast with the wavelength. The mean index rises by 0.7704 from 656 to 486 nm, for an Abbe number of 3.0, which doesn't count, since the crystal absorbs at or near those wavelengths.", "Sunlight (AM1.5G) offers 31.4 mA/cm² above the band gap of 1.43 eV, of which a film 500 nm thick on a mirror, with no reflection at its front, absorbs 12.4 by direct transitions. With only the radiative loss of a perfect absorber with that gap, a film's efficiency would be 12.7%. With so indirect a gap a real film also absorbs with a phonon's help, as silicon does, and could be far more efficient.", "Spin–orbit coupling, which is left out, narrows the least direct gap by an estimated 0.37 eV, and may move the onsets by as much. The absorption at 589 nm could then be much stronger. A solar cell's efficiency could be far from this one.", "The remaining notes are on the crystal's structure and ground state.", "The ground state's band edges weren't searched for again with spin–orbit coupling, so its gap with that may be too wide."]}, "run_times": {"this_property": ["Our DFT code, HSE06 single point with band energies (11 atoms, 45 k-points, bands at 6 k-points): 2.9 min on 32 vCPUs (Intel Xeon).", "Our DFT code, r²SCAN+rVV10 single point with independent-particle optics (11 atoms, 48 k-points, 166 bands, k·p interpolation between the k-points): 2.4 min on 4 vCPUs (Intel Xeon).", "Our DFT code, r²SCAN+rVV10 single point with independent-particle optics (11 atoms, 48 k-points, 1 k-point for the optics, 39 empty bands): 74 s on 4 vCPUs (Intel Xeon).", "Together these used 1.8 vCPU-hours."]}}